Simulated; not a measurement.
{"formula": "SrS", "space_group": "Fm-3m", "property": "an insulator's quasiparticle gap, as photoemission measures it", "method": {"name": "a repeat of G₀W₀, starting from the crystal as relaxed in r²SCAN+rVV10", "program": "VASP 6.6.1", "settings": {"start": "r²SCAN"}, "as_run": ["G₀W₀ was repeated only on a coarser k-mesh and with the smaller bases, with no estimate of the repeat's own error. The corrections for finer meshes and for the largest basis are our DFT code's in both results, and are unchecked."], "by_quantity": ["band gap, least direct gap: G₀W₀ from r²SCAN"], "the_first_calculation_in_general": "One step of many-body perturbation theory corrects a starting functional's band edges for screened exchange and correlation. Excitons, phonons and spin–orbit coupling, which usually lower absorption edges, are left out. Started from r²SCAN it averaged 0.1 eV above 24 simple solids' measured gaps, and started from HSE06 0.3, scattering by 0.2. From r²SCAN, shallow filled d levels left gaps too narrow, by 1.4 eV in CuCl and 0.5 in ZnO, probably partly because our basis is incomplete. Our DFT code calculates the quasiparticle levels. Our own scripts extrapolate them in plane waves and k-points, interpolate the corrections onto the crystal's denser bands, and for heavy atoms may estimate spin–orbit coupling from its effect in r²SCAN."}, "notes": ["VASP repeated G₀W₀ from r²SCAN on the ground state's structure, with its own PAW files, on 64 k-points. VASP also repeated the runs that extrapolate the basis, up to a cutoff of 400 eV in the screening, on a coarse mesh. The corrections for finer meshes and higher cutoffs are our DFT code's."], "caution": "Some of these results are doubtful; see the notes after them.", "values": {"band_gap_by_G₀W₀_from_r²SCAN_in_eV": 4.46, "least_direct_gap_by_G₀W₀_from_r²SCAN_in_eV": 4.97, "excess_of_the_least_direct_gap_over_the_band_gap_by_G₀W₀_from_r²SCAN_in_eV": 0.52}, "structure": {"cell": {"a": 6.017}, "sites": [["Sr", "4a", 0, 0, 0], ["S", "4b", 0.5, 0.5, 0.5]], "relaxed_in": "r²SCAN+rVV10", "starting_structure": "a measured one from the Crystallography Open Database"}, "notes_on_the_results": {"notes": ["Band gap by G₀W₀: 4.46 eV with VASP's runs in place of those of our DFT code, against 4.38 from our DFT code alone. The least direct gap is 4.97 eV, against 4.91.", "G₀W₀ was repeated only on a coarser k-mesh and with the smaller bases, with no estimate of the repeat's own error. The corrections for finer meshes and for the largest basis are our DFT code's in both results, and are unchecked."]}, "run_times": {"this_calculation": ["VASP, G₀W₀@r²SCAN quasiparticle energies with their ground state, 4 runs (2 atoms): from 27 s (2×2×2 k-mesh, 128 bands, 100 eV screening cutoff) to 2.1 min (2×2×2 k-mesh, 992 bands, 400 eV screening cutoff) on 16 vCPUs (AMD EPYC), summing to 4.2 min."]}}